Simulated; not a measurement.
{"formula": "TaVO5", "space_group": "Pnma", "property": "Seebeck coefficient against doping and temperature", "of": {"carriers": "holes"}, "method": {"name": "Boltzmann equation at a constant relaxation time, on r²SCAN's bands with spin–orbit coupling", "program": "The DFT code and BoltzTraP2 26.3.1", "known_error": "In our only tests with gaps over 1 eV in r²SCAN, on three oxides and TiCoSb, whose gaps reach 2.2 eV, it fell short of all 14 measured coefficients, typically by a third. Our checks add no k-points between the lines that a note describes, so a value can occasionally be off by several times what they show, above all where many bands cross near an edge, as in a supercell."}, "notes": ["Each mass is that of one parabolic band with as many holes and the same conductivity or Seebeck coefficient.", "While one sign of carrier conducts, the coefficient depends on how the relaxation time changes with energy, and not on its length. The second set of values has scattering in proportion to the density of states, which in doped crystals missed measurements by more, nearly always falling short, and sometimes had the wrong sign.", "Doping only moves the Fermi level in the static crystal's bands, which is crude at 10²¹ per cm³. Phonon drag and polarons are left out, and whether the crystal can be so doped or so heated isn't calculated.", "The remaining notes are on the crystal's structure and ground state.", "In our tests on thirteen oxides of pentavalent V, the gap in r²SCAN was from 13% narrower than the measured one to 30% wider, and more often wider."], "caution": "Some of these results are doubtful; see the notes after them.", "values": {"net_doping_per_cm3": [1e+18, 1e+19, 1e+20, 1e+21], "seebeck_coefficient_microvolt_per_K": {"300 K": [693, 495, 298, 108], "600 K": [751, 552, 354, 156], "900 K": [785, 586, 388, 190]}, "seebeck_coefficient_with_scattering_by_density_of_states_microvolt_per_K": {"300 K": [675, 477, 283, 118], "600 K": [743, 544, 346, 147], "900 K": [766, 568, 369, 167]}, "seebeck_coefficient_by_axis_microvolt_per_K": {"a": {"300 K": [674, 475, 277, 80], "600 K": [784, 586, 390, 223], "900 K": [890, 691, 495, null]}, "b": {"300 K": [706, 508, 310, 116], "600 K": [752, 553, 354, 151], "900 K": [775, 577, 378, 176]}, "c": {"300 K": [641, 443, 244, 58], "600 K": [732, 533, 337, 166], "900 K": [798, 600, 403, 219]}}, "conductivity_over_relaxation_time_1e18_per_ohm_m_s": {"300 K": [0.01, 0.1, 1.0, 9.2], "600 K": [0.0088, 0.088, 0.87, 8.0], "900 K": [0.0073, 0.073, 0.73, 6.7]}, "conductivity_over_relaxation_time_by_axis_1e18_per_ohm_m_s": {"a": {"300 K": [0.0014, 0.014, 0.14, 1.0], "600 K": [0.0011, 0.011, 0.11, 1.0], "900 K": [0.0013, 0.013, 0.13, null]}, "b": {"300 K": [0.024, 0.24, 2.4, 24], "600 K": [0.022, 0.22, 2.2, 20], "900 K": [0.018, 0.18, 1.8, 16]}, "c": {"300 K": [0.0055, 0.054, 0.51, 2.8], "600 K": [0.0033, 0.033, 0.32, 2.6], "900 K": [0.0027, 0.027, 0.27, 2.5]}}, "fermi_level_below_the_valence_band_top_eV": {"300 K": [-0.15, -0.09, -0.03, 0.05], "600 K": [-0.35, -0.23, -0.11, 0.03], "900 K": [-0.57, -0.39, -0.21, -0.01]}, "conductivity_mass_in_electron_masses": {"300 K": [2.7, 2.7, 2.7, 3.1], "600 K": [3.2, 3.2, 3.2, 3.5], "900 K": [3.8, 3.8, 3.9, 4.2]}, "seebeck_mass_in_electron_masses": {"300 K": [4.7, 4.7, 4.6, 4.0], "600 K": [3.7, 3.7, 3.6, 3.2], "900 K": [3.2, 3.2, 3.2, 2.9]}, "highest_power_factor_over_relaxation_time_1e10_W_per_m_K2_s": {"300 K": 13, "600 K": 20, "900 K": 24}, "doping_at_that_power_factor_per_cm3": {"300 K": 4e+20, "600 K": 7e+20, "900 K": 1e+21}, "seebeck_coefficient_at_that_power_factor_microvolt_per_K": {"300 K": 173, "600 K": 182, "900 K": 190}, "gap_of_these_bands_eV": 2.55}, "structure": {"cell": {"a": 11.895, "b": 5.55, "c": 6.974}, "sites": [["Ta", "4c", 0.0586, 0.25, 0.1573], ["V", "4c", 0.3456, 0.25, 0.9702], ["O", "4a", 0, 0, 0], ["O", "4c", 0.2046, 0.25, 0.0275], ["O", "4c", 0.423, 0.25, 0.1771], ["O", "8d", 0.1237, -0.0005, 0.342]], "relaxed_in": "r²SCAN", "starting_structure": "a measured one from the Crystallography Open Database"}, "ground_state": {"method": "r²SCAN", "program": "dft", "energy_above_hull_meV_per_atom": 0, "magnetic_order": "none"}, "notes_on_the_results": {"notes": ["The bands have a gap of 2.55 eV, against a gap of 2.56 eV without spin–orbit coupling.", "Within 0.3 eV of their top, the valence bands have maxima at the zone-boundary point k = (0.5, 0, 0.5) (one valley, shared by 2 bands), at a point near k = (0, 0, 0.37) (2 valleys, 0.17 eV lower) and at a point near k = (0.5, 0, 0.28) (2 valleys, 0.23 eV lower). Here k is in the reciprocal axes of the conventional cell. Valleys with a barrier of under 15 meV between them count as one. Where two bands cross, the interpolation can make the crossing look like a valley.", "The sums count the calculated bands' states within 1.2 eV of the band edges, with BoltzTraP2's limit on the Fermi function's argument (fd._FD_XMAX) set to 60. For the second set, our script finds the mean squared velocity at each energy in bins of 0.005 meV, on up to eight randomly shifted k-meshes.", "BoltzTraP2 interpolated the bands from 378 k-points that symmetry leaves distinct, and misses further points near the edges by about 2 meV. The crystal's lattice planes lie up to 11.9 Å apart, so each k-point near a band edge was put on a line of 16 across the zone, at right angles to those planes. As a check, the sums were repeated with lines of half as many, and with a Fourier series that is smoother from one line to the next, each time with other random shifts. That changes the given tables of Seebeck coefficients and conductivities by 5% or less, with a coefficient's size taken as at least 86 μV/K and at most 500. Any that it changes by over 5%, or doesn't give, is null, as is an axis's coefficient wherever its conductivity is. So is any mass or power factor that rests on one, or itself changes by over 10%, or whose best doping isn't settled.", "The values without an axis are for grains of all orientations side by side. It can conduct under 5% as well along a as it does at best, so the coefficient there is of little use.", "The highest power factor is sought among the dopings of 10¹⁷ to 10²¹ per cm³ that give the coefficient the carriers' own sign, and leave the Fermi level within 0.5 eV of the gap. At 900 K it is still rising at one of those limits."]}, "run_times": {"this_property": ["r²SCAN+SOC single point with band energies, 5 runs (28 atoms, 24 k-points): from 29 s (bands at 21 k-points) to 4.1 min (bands at 147 k-points) on 16 vCPUs, summing to 10 min.", "BoltzTraP2, band interpolation and Boltzmann transport, 3 runs (28 atoms, 22 bands): from 21 s to 29 s (both of those: 378 irreducible k-points) on 4 vCPUs (AMD EPYC), summing to 73 s.", "BoltzTraP2, band interpolation and search for valleys (28 atoms, 22 bands, 89 irreducible k-points): 3 s on 4 vCPUs (AMD EPYC).", "Together these used 2.8 vCPU-hours."]}}